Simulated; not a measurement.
{"formula": "BaY2O4", "space_group": "Pnma", "property": "infrared spectrum", "method": {"name": "r²SCAN, from the harmonic vibrations at Γ and the Born charges", "program": "dft", "known_error": "In our tests of r²SCAN on 200 measured infrared and Raman lines of 41 crystals, half of the frequencies were within 1.6% and nine in ten within 7%, soft ones worst, but no intensity was compared with a measurement."}, "notes": ["By symmetry, the optical modes are 14Ag + 7B1g + 14B2g + 7B3g, seen in Raman spectra alone; 13B1u + 6B2u + 13B3u, seen in infrared spectra alone; and 7Au, seen in neither.", "The lines are at their harmonic, transverse frequencies. Stability away from Γ wasn't calculated. Only some are described one by one, mostly the strongest. Intensities are areas, averaged over directions and for a mole of the formula as it's written. A relative one has the largest as 100, and is null where symmetry forbids the line. Brackets give the direction of the field that is absorbed. Only the main shares of the kinetic energy are given. A line with no motion named may still stretch bonds.", "The remaining notes are on the crystal's structure and ground state.", "The gap in r²SCAN is typically 20 to 30% too narrow, by our tests."], "caution": "The crystal's structure or ground state is in some doubt; see the notes after the results.", "structure": {"cell": {"a": 10.412, "b": 3.455, "c": 12.126}, "sites": [["Ba", "4c", 0.2468, 0.25, 0.149], ["Y", "4c", 0.0736, 0.25, 0.3888], ["Y", "4c", 0.078, 0.25, 0.8911], ["O", "4c", 0.0709, 0.25, 0.5742], ["O", "4c", 0.2906, 0.25, 0.8406], ["O", "4c", 0.384, 0.25, 0.5183], ["O", "4c", 0.4814, 0.25, 0.283]], "relaxed_in": "r²SCAN", "starting_structure": "a calculated one from the Materials Project"}, "values": {"infrared_active_lines": 32, "strongest_line_cm-1": 260, "its_intensity_km_per_mol": 2009, "total_intensity_km_per_mol": 5912, "highest_polar_longitudinal_frequency_cm-1": 583, "lines": [{"frequency_cm-1": 56, "symmetry": "Au", "relative_intensity": null, "raman_active": false, "kinetic_energy": "Ba 72%, Y 22%"}, {"frequency_cm-1": 138, "symmetry": "B1u (∥ c)", "relative_intensity": 8, "raman_active": false, "kinetic_energy": "Ba 54%, Y 25%, O 21%"}, {"frequency_cm-1": 158, "symmetry": "B3u (∥ a)", "relative_intensity": 8, "raman_active": false, "kinetic_energy": "Ba 50%, Y 29%, O 21%"}, {"frequency_cm-1": 243, "symmetry": "B3u (∥ a)", "relative_intensity": 4, "raman_active": false, "kinetic_energy": "O 72%, Y 23%"}, {"frequency_cm-1": 260, "symmetry": "B2u (∥ b)", "relative_intensity": 100, "raman_active": false, "kinetic_energy": "O 80%, Y 19%", "motion": "stretches Y–O"}, {"frequency_cm-1": 277, "symmetry": "B1u (∥ c)", "relative_intensity": 67, "raman_active": false, "kinetic_energy": "O 69%, Y 30%"}, {"frequency_cm-1": 288, "symmetry": "B3u (∥ a)", "relative_intensity": 64, "raman_active": false, "kinetic_energy": "O 78%, Y 22%", "motion": "stretches Y–O"}, {"frequency_cm-1": 373, "symmetry": "B1u (∥ c)", "relative_intensity": 20, "raman_active": false, "kinetic_energy": "O 96%", "motion": "stretches Y–O"}, {"frequency_cm-1": 409, "symmetry": "B3u (∥ a)", "relative_intensity": 10, "raman_active": false, "kinetic_energy": "O 97%", "motion": "stretches Y–O"}, {"frequency_cm-1": 574, "symmetry": "Ag", "relative_intensity": null, "raman_active": true, "kinetic_energy": "O 96%", "motion": "stretches Y–O"}], "all_absorbing_lines_cm-1": [76, 76, 82, 96, 109, 123, 138, 138, 158, 168, 197, 205, 215, 243, 259, 260, 277, 287, 288, 292, 329, 332, 360, 371, 373, 409, 463, 476, 534, 544, 562, 570], "their_relative_intensities": [0, 0, 0, 1, 0, 0, 1, 8, 8, 0, 1, 0, 0, 4, 1, 100, 67, 1, 64, 0, 0, 2, 0, 4, 20, 10, 0, 1, 0, 0, 0, 1]}, "ground_state": {"method": "r²SCAN", "program": "dft", "energy_above_hull_meV_per_atom": 0, "magnetic_order": "none"}, "notes_on_the_results": {"notes": ["The Born charges, as means over directions and each element's atoms, are 2.67 for Ba, 3.77 for Y and −2.55 for O.", "The remaining notes are on the crystal's structure and ground state.", "Learned potentials relaxed some other structures of this formula and put them higher, and DFT didn't calculate them, so one may still be lower."]}, "run_times": {"this_property": ["r²SCAN DFPT Γ-point phonons, permittivity and Born charges with their ground state (28 atoms, 24 k-points, 24-point k-mesh for the field's response in a reduced basis): 6.9 min on 16 vCPUs (AMD EPYC)."]}}